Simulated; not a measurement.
{"formula": "Y2TiO5", "space_group": "Pnma", "property": "point defect", "of": {"defect": "N on O's site", "site": ["O", "4c", 0.2653, 0.25, 0.3836]}, "method": {"name": "r²SCAN supercell at one k-point, searched from several starting structures in PBEsol, relaxed in VASP, given its energies by single points in our DFT code, corrected for its size, and set against HSE06's band edges", "program": "VASP 6.6.1 for the supercells' structures, with our DFT code for their energies, our DFT code for the band edges and the permittivity, and pydefect 0.10.1 for the correction", "known_error": "Twenty-four acceptors' levels were 0.26 eV from measured ones on average, and mostly too deep; formation energies were 0.5 eV off for Schottky and Frenkel pairs, nearly all in halides, and a like calculation of neutral oxygen vacancies was 0.8 eV off. All those tests but the oxygen vacancies' had VASP's energies for the supercells, and not our DFT code's. The cells weren't relaxed again in our DFT code, which would usually change the energies only slightly. A capture's relaxation and emission peak are more sensitive to that."}, "notes": ["The remaining notes are on the crystal's structure and ground state.", "In a wide-gap oxide of Ti, V, Nb, Ta, Mo or W, the gap in r²SCAN is typically 0 to 15% below the measured edge of absorption, by our tests."], "values": {"host_band_gap_eV": 5.19, "stable_charges": null, "transition_levels": [{"charges": "+3/+2", "above_valence_band_eV": null, "below_conduction_band_eV": null}, {"charges": "+2/+1", "above_valence_band_eV": null, "below_conduction_band_eV": null}, {"charges": "+1/0", "above_valence_band_eV": null, "below_conduction_band_eV": null}, {"charges": "0/-1", "above_valence_band_eV": null, "below_conduction_band_eV": null}], "formation_energy_with_fermi_level_at_valence_band_top_eV": {"+3": null, "+2": null, "+1": null, "0": 2.3, "-1": 4.38}, "formation_energy_with_fermi_level_in_mid_gap_eV": 1.79, "growth_for_these_energies": {"favours_the_defect": "most", "chemical_potentials_from_elements_at_0_K_eV": {"N": -1.03, "O": -3.86}, "in_equilibrium_with": ["N₂ gas at 1000 K and 1 bar", "solid Y₂O₃ from the Materials Project", "solid TiN from the Materials Project"]}, "unpaired_electrons": {"+3": null, "+2": null, "+1": null, "0": 1, "-1": 0}, "capture_of_a_carrier": {"charge_before": 0, "captures": "electron", "zero_phonon_line_eV": 3.1, "relaxation_energy_eV": 1.28, "mean_phonon_energy_meV": 64, "huang_rhys_factor": null, "classical_barrier_to_nonradiative_capture_eV": null, "emission_peak_if_radiative_eV": 1.82, "emission_width_at_300_K_eV": 0.73}}, "structure": {"cell": {"a": 10.34, "b": 3.687, "c": 11.242}, "sites": [["Y", "4c", 0.1158, 0.25, 0.2232], ["Y", "4c", 0.1363, 0.25, 0.5563], ["Ti", "4c", 0.1735, 0.25, 0.8809], ["O", "4c", 0.0063, 0.25, 0.846], ["O", "4c", 0.2248, 0.25, 0.0429], ["O", "4c", 0.256, 0.25, 0.7299], ["O", "4c", 0.2653, 0.25, 0.3836], ["O", "4c", 0.4944, 0.25, 0.1052]], "relaxed_in": "r²SCAN", "starting_structure": "a calculated one from the Materials Project"}, "ground_state": {"method": "r²SCAN", "program": "our DFT code", "energy_above_hull_meV_per_atom": 0, "magnetic_order": "none"}, "notes_on_the_results": {"notes": ["Charges from +3 to −1 were calculated, in a supercell of 96 atoms whose images lie 10.3 Å apart. There, at one mean-value k-point, away from Γ, VASP relaxed 15 defect structures with PBEsol, and then, with r²SCAN, the best at each charge that the defect held. A relaxation stops, often at its first step in the second functional, once it is predicted to gain under 4 meV more in the first or 8 meV in the second, and that gain is counted. One that runs out of steps may have up to 50 meV left. The size correction (after Kumagai and Oba) uses a static permittivity of 12.9 to 17.0 by axis. Of three sites it is on the one that is lowest at a charge of −1, by 0.56 and 0.81 eV in PBEsol. Its other charges were started only there, and on another site its levels may differ. Of the five sites that O has, only three were calculated.", "Aligned by the mean electrostatic potential, HSE06's valence-band top lies 0.74 eV below r²SCAN's, and its conduction-band bottom 0.60 eV above r²SCAN's, whose gap is 3.85 eV with the supercell's settings. Unless it is said below, a deep level stays put while those edges move, so its depth changes by that edge's shift.", "The formation energies and levels are from single points in our DFT code with r²SCAN, at the same k-point, on the structures that VASP relaxed: the perfect cell's and the defect's at charges of +3, +2, +1, 0 and −1. The elements' energies are our DFT code's too, as the chemical potentials are. The structures, the spins, the orbitals that decide which states count and the relaxation that follows a capture are VASP's. So are r²SCAN's own gap and band edges above, and the energy by which the perfect crystal traps a carrier, which therefore compares only roughly with the energies here.", "At a charge of −1, it has 2 Ti at 1.88 Å and 2 Y at 2.35 Å, where O had 2 Ti at 1.95 Å and 2 Y at 2.37 Å. At a charge of 0, with one unpaired electron and 57% of the atoms' spin on one N, it has 2 Ti at 1.97 Å and 2 Y at 2.46 to 2.51 Å, where O had 2 Ti at 1.95 Å and 2 Y at 2.37 Å. At a charge of +1, it has 1 O at 1.52 Å, 2 Ti at 1.93 to 2.09 Å and 1 Y at 2.42 Å, where O had 2 Ti at 1.95 Å and 2 Y at 2.37 Å (of which 1 Y is now 2.77 Å away), and lies 0.4 Å off the site, and one O atom has moved 0.8 Å towards the defect's site. At a charge of +2, with one unpaired electron and 82% of the atoms' spin on one N and one O, it has 1 O at 1.37 Å and 1 Ti at 1.95 Å, where O had 2 Ti at 1.95 Å and 2 Y at 2.37 Å (of which 2 Y are now 2.69 to 3.00 Å away and 1 Ti is now 2.17 Å away), and lies 0.5 Å off the site, and one O atom has moved 0.9 Å towards the defect's site. At a charge of +3, it has 2 O at 1.46 Å and 1 Ti at 2.02 Å, where O had 2 Ti at 1.95 Å and 2 Y at 2.37 Å (of which 2 Y are now 2.62 to 2.81 Å away and 1 Ti is now 2.21 Å away), and lies 0.4 Å off the site, and one O atom has moved 1.2 Å towards the defect's site.", "At a charge of 0 the defect can capture an electron from the conduction-band bottom, which frees 3.10 eV. The atoms then move, by 2.1 amu^½ Å in mass-weighted distance, and give 1.28 eV to phonons, so the emission peaks at 1.82 eV. Of that relaxation, 0.31 eV is the correction for the cell's size, mostly for the ions' polarisation beyond it. The motion and its forces are only those within the cell. By the forces that set off that motion, the phonons' mean energy is 64 meV. That makes the band 0.67 eV wide at half its height in the cold, and 0.73 eV at 300 K. The classical barrier to capture and the Huang–Rhys factor are too sensitive to the small forces that were left on the initial structure to be given. Any error in HSE06's gap passes into these energies. Stiff modes rule the phonons' mean energy, so a Huang–Rhys factor made from it would be a lower bound. The electron is taken from its band's edge, though by this method it first traps itself in this crystal, by 0.62 eV, which would lower the zero-phonon line by as much. In our tests in GaN, this method's emission peaks were 0.15 to 0.9 eV too low.", "N₂ and O₂ are taken as no richer than at 1000 K and 1 bar, and all else is at 0 K. With the Fermi level near enough to the valence-band top, or less than 0.80 eV below the conduction-band bottom, its energy is below zero, so it would form until it had pushed the Fermi level back.", "The charge +1 came out stable by no more than this method's error, so it may not be stable at all. No charge more positive than +3 was calculated, though it may reach one, so a level may be missing, and the formation energy too high. Only the nearest neighbours are listed, so longer bonds may be left out. In such a compound of Ti, HSE06's gap may be too wide as well as too narrow, and the levels' depths err with it. The edges' error also passes into the formation energies of charged states, and of those with a shallow or localised carrier.", "With two or more holes, this defect may have a lower structure than the search found, since the atoms around it can then bond or move in more ways than were tried. So the values that this is likeliest to change aren't given, and the others are for the structures that were found."]}, "run_times": {"this_property": ["Our DFT code, r²SCAN single point, 7 runs: from 18 s (32 atoms, 24 k-points) to 2.9 min (96 atoms, 1 k-point, spin-polarised) on 4 vCPUs, summing to 12 min.", "Our DFT code, HSE06 single point with band energies (32 atoms, 12 k-points, bands at 3 k-points): 1.8 min on 16 vCPUs (AMD EPYC).", "Our DFT code, r²SCAN single point with band energies (32 atoms, 48 k-points, bands at 4 k-points): 40 s on 4 vCPUs (AMD EPYC).", "Our DFT code, r²SCAN DFPT Γ-point phonons, permittivity and Born charges with their ground state (32 atoms, 24 k-points, further k-points of its own for the field's response): 83 s on 16 vCPUs (AMD EPYC).", "pydefect, finite-size charge corrections, 18 runs: 2 to 3 s each on 4 vCPUs, summing to 44 s.", "Its runs, timed or not, include those on the perfect crystal, and any on an element, but not those behind its hull of competing phases."]}}